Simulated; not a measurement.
{"formula": "AgTcO4Br", "space_group": "C2/m", "property": "refractive index and optical absorption", "method": {"name": "r²SCAN by independent particles, moved to HSE06's gap, without excitons, local fields, phonons or spin–orbit coupling", "program": "dft", "known_error": "In our tests on 54 crystals with direct gaps over 1.2 eV, it missed the refractive index measured below the gap by 3% on average, while Abbe numbers were about a quarter too high, and absorption near the edge was often only half the measured."}, "notes": ["The onsets share the error of HSE06's gap. In our tests on nine compounds of Cu with an early transition metal, HSE06 was usually too wide, by 0.3 eV on average, and in two such oxides of Ag it was within 0.25.", "Coordinates of k are in the reciprocal axes of the conventional cell.", "The remaining notes are on the crystal's structure and ground state.", "r²SCAN puts Cu's and Ag's filled d levels too high, so such a compound's gap is typically 0.8 to 1.5 eV too narrow, and can close."], "structure": {"cell": {"a": 12.577, "b": 7.134, "c": 6.068, "beta": 103.74}, "sites": [["Ag", "4i", 0.1692, 0, 0.1234], ["Tc", "4i", 0.3644, 0, 0.7395], ["O", "4i", 0.2925, 0, 0.4616], ["O", "4i", 0.4993, 0, 0.7485], ["O", "8j", 0.17, 0.3028, 0.1257], ["Br", "4i", 0.0463, 0, 0.7131]], "relaxed_in": "r²SCAN", "starting_structure": "a calculated one from the Alexandria database"}, "values": {"refractive_index_at_long_wavelengths": 2.66, "electronic_permittivity": 7.68, "refractive_index_at_589_nm": 2.94, "refractive_index_at_589_nm_by_polarisation": {"at 29° from c": 4.43, "at 15° from a": 2.11, "along b": 2.29}, "birefringence_at_long_wavelengths": 1.691, "birefringence_at_589_nm": 2.324, "abbe_number": null, "onset_of_direct_absorption_at_1_per_μm_eV": 1.57, "onset_above_band_gap_eV": 0.14, "onset_of_direct_absorption_at_10_per_μm_eV": 1.61, "direct_absorption_at_589_nm_per_μm": 60, "efficiency_of_an_ideal_solar_cell_0.5_μm_thick_by_direct_absorption_percent": 27.5}, "ground_state": {"method": "r²SCAN", "program": "dft", "energy_above_hull_meV_per_atom": 38, "magnetic_order": "none"}, "notes_on_the_results": {"notes": ["Every transition is moved up by 0.59 eV, which makes the least direct gap 1.57 eV, as in HSE06. The band gap in HSE06 is 1.43 eV, and without phonons nothing is absorbed between the two.", "The transition across r²SCAN's least direct gap, at a point near k = (0.01, 0.22, 0.5), is weak: its Kane energy 2|p|²/m is 0.36 eV, as a mean over polarisations. No transition at that point up to 3.0 eV higher has a mean Kane energy of 1 eV. But absorption is strong just above that gap, so the transition across the least direct gap doesn't describe the edge.", "Some polarisation reaches 1 per μm at 1.57 eV, and at 1.98 eV all of them do, a spread of 0.41 eV. The first polarisation lies at 42° from c and the last at 12° from a, 74° apart.", "Up to 9 eV, the mean ε₂, smoothed by 0.1 eV, has 5 peaks, of which the lowest in energy and the most prominent are 19 at 2.0 eV, 5.9 at 4.8 eV, 4.1 at 7.1 eV and 3.1 at 9.0 eV.", "Light of 589 nm lies above the direct gap, so the index there is the real part of a complex one, which we haven't tested and which can change fast with the wavelength. The mean index doesn't rise from 656 nm to 486, where it is 3.42 and 1.81, so it has no Abbe number.", "The mean indices, the absorption, its onsets and the efficiency are from n and k averaged over the three principal polarisations, whose permittivities are the eigenvalues of the complex tensor. The electronic permittivity is the mean of those eigenvalues in the static limit, and so needn't be the mean index squared. At 589 nm the three polarisations have indices of 2.09, 2.29 and 4.44, and coefficients 4πk/λ of 3.8, 1.9 and 173 per μm. The principal polarisations aren't all linear here, so their indices differ from those of linear ones, which give the birefringence. The onsets that are given for single polarisations are for linear ones, which needn't be these. Where the polarisations differ much, a real film or powder can be far from their mean, depending on its grains' size and orientation. Strong transitions at lower photon energies push at least one polarisation's ε₁ near or below zero there. Local fields and those transitions' lifetimes would move and weaken that resonance, so the values at this wavelength are only rough.", "Sunlight (AM1.5G) offers 31.7 mA/cm² above the band gap of 1.43 eV, of which a film 500 nm thick on a mirror, with no reflection at its front, absorbs 26.5 by direct transitions. With only the radiative loss of a perfect absorber with that gap, a film's efficiency would be 27.5%."]}, "run_times": {"this_property": ["HSE06 single point with band energies (14 atoms, 60 k-points, bands at 6 k-points): 36 s on 16 vCPUs (Intel Xeon).", "r²SCAN single point with independent-particle optics (14 atoms, 135 k-points, 127 bands, k·p interpolation between the k-points): 2.1 min on 4 vCPUs (Intel Xeon).", "r²SCAN single point with independent-particle optics (14 atoms, 135 k-points, 1 k-point for the optics, 30 empty bands): 32 s on 4 vCPUs (Intel Xeon).", "Together these used 20 vCPU-minutes."]}}